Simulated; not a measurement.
{"formula": "BaCu2O2", "space_group": "I4_1/amd", "property": "self-trapping of a carrier as a small polaron", "of": {"carrier": "electron"}, "method": {"name": "r²SCAN supercell at one k-point, searched from several distortions in PBEsol, with the carrier's self-interaction avoided by taking its energy from an orbital of the distorted, neutral cell and its forces from a run with a twentieth of it", "program": "VASP 6.6.1, with our DFT code for the permittivities", "known_error": "In 34 cases in oxides and halides, of which only three were free holes, it agreed with measurement on whether a carrier traps itself."}, "notes": ["A starting distortion around a single atom was calculated for Ba and Cu, and for no other element.", "The remaining notes are on the crystal's structure and ground state.", "r²SCAN puts Cu's and Ag's filled d levels too high, so such a compound's gap is typically 0.8 to 1.5 eV too narrow, and can close."], "values": {"trapping_energy_eV": 0.0}, "structure": {"origin_choice": 2, "cell": {"a": 5.729, "c": 10.033}, "sites": [["Ba", "4a", 0, 0.75, 0.125], ["Cu", "8d", 0, 0, 0.5], ["O", "8e", 0, 0.25, 0.1372]], "relaxed_in": "r²SCAN", "starting_structure": "a measured one from the Crystallography Open Database"}, "ground_state": {"method": "r²SCAN", "program": "our DFT code", "energy_above_hull_meV_per_atom": 0, "magnetic_order": "none"}, "notes_on_the_results": {"notes": ["The supercell has 50 atoms, and its images lie 10.0 Å apart. In that cell, at one mean-value k-point, away from Γ, VASP relaxed three starting distortions with PBEsol, in which none bound the electron, and then the likeliest of them with r²SCAN. In r²SCAN, at that k-point, the undistorted cell's lowest empty orbital is 55% on Ba, 35% on Cu and 10% on O, counting only what lies within spheres about the atoms, which would miss much of it if it is s-like.", "No self-trapped electron was found. From the likeliest starting structure it spread too far to count as localised in both functionals, even when the forces that it exerts on the atoms were artificially increased. So the trapping energy is given as 0. A large polaron, wider than the cell, isn't ruled out."]}, "run_times": {"this_property": ["Our DFT code, r²SCAN single point (10 atoms, 75 k-points): 9 s on 4 vCPUs (Intel Xeon Platinum 8259CL).", "Our DFT code, r²SCAN DFPT Γ-point phonons, permittivity and Born charges with their ground state (10 atoms, 5×5×5 k-mesh, 5×5×5 k-mesh for the density and further k-points of its own for the field's response): 31 s on 16 vCPUs (AMD EPYC)."]}}